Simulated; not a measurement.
{"formula": "Pt2SnGe2", "space_group": "C2/m", "property": "Bader charges", "method": {"name": "r²SCAN, with Bader's analysis of the density", "program": "our DFT code", "known_error": "In our tests on over 100 crystals, our DFT code's and VASP's mean charges of an element differed by 0.01 e in the median, and by about 0.3 e at most, in perchlorates, where our DFT code's match a calculation with all the electrons."}, "notes": ["A Bader charge is not an oxidation state: in a salt it's usually smaller, and in an alloy it also counts how the atoms share the space.", "Our own script averages the atoms' charges, and gives any maximum of the density on a bond between two like atoms of a non-metal or metalloid to those atoms.", "Electrons between the atoms, as in an electride, count as an atom's unless the density has a maximum there.", "The values leave out spin–orbit coupling."], "values": {"mean_charges_e": {"Pt": -0.9, "Sn": 0.78, "Ge": 0.51}, "mean_basin_volumes_Å3": {"Pt": 21.6, "Sn": 19.7, "Ge": 16.0}}, "structure": {"cell": {"a": 8.832, "b": 3.709, "c": 5.953, "beta": 103.44}, "sites": [["Pt", "4i", 0.2563, 0, 0.8128], ["Sn", "2a", 0, 0, 0], ["Ge", "4i", 0.357, 0, 0.4487]], "relaxed_in": "r²SCAN", "starting_structure": "a calculated one from the Alexandria database"}, "ground_state": {"method": "r²SCAN", "program": "our DFT code", "energy_above_hull_meV_per_atom": 59, "magnetic_order": "none"}, "run_times": {"this_property": ["Our DFT code, r²SCAN single point with Bader charges (5 atoms, 972 k-points): 27 s on 4 vCPUs (AMD EPYC)."]}}